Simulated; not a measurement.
{"formula": "AgInS2", "space_group": "Pna2_1", "property": "point defect", "of": {"defect": "Ag on In's site"}, "method": {"name": "HSE06 supercell at one k-point, with the atoms held where r²SCAN left them after a search in PBEsol, and corrected for its size", "program": "VASP 6.6.1, with our DFT code for the band gap and the permittivities, and pydefect 0.10.1 for the correction", "known_error": "This sort of defect wasn't checked systematically, but donors' levels deeper than 0.1 eV were 0.3 eV from measured ones on average, and anion vacancies' 0.5 eV."}, "notes": ["Charges from +2 to −4 were calculated, in a supercell of 48 atoms whose images lie 9.8 Å apart. There, at one mean-value k-point, away from Γ, VASP relaxed 20 defect structures with PBEsol, and then, with r²SCAN, the best at each charge that the defect held. A relaxation stops, often at its first step in the second functional, once it is predicted to gain under 4 meV more in the first or 8 meV in the second, and that gain is counted. One that runs out of steps may have up to 50 meV left. The size correction (after Kumagai and Oba) uses a static permittivity of 9.1 to 9.7 by axis.", "VASP then ran HSE06 on six of the defect's structures and on the perfect cell, with the atoms held. Those are the states that were stable in r²SCAN or might become so, and the hybrid hasn't tested any other charge. The valence-band top is the perfect cell's highest level, moved by r²SCAN's step from its k-point to the true top, and the gap of 1.6 eV is HSE06's by our DFT code.", "Where Ag has a partly filled d or f shell, its levels are less sure, since its structures and spins are r²SCAN's, and a hybrid too can misplace such a shell.", "Only the nearest neighbours are listed, so longer bonds may be left out.", "The remaining notes are on the crystal's structure and ground state.", "r²SCAN puts Cu's and Ag's filled d levels too high, so such a compound's gap is typically 0.6 to 1.1 eV too narrow, and can close."], "caution": "Some of these results are doubtful; see the notes after them.", "values": {"host_band_gap_eV": 1.6, "stable_charges": [0, -1, -2], "further_charges_may_be_stable": true, "transition_levels": [{"charges": "0/-1", "above_valence_band_eV": 0.39, "below_conduction_band_eV": 1.22}, {"charges": "-1/-2", "above_valence_band_eV": 1.1, "below_conduction_band_eV": 0.51}]}, "structure": {"cell": {"a": 7.049, "b": 8.297, "c": 6.744}, "sites": [["Ag", "4a", 0.0883, 0.124, 0], ["In", "4a", 0.0771, 0.6258, -0.0046], ["S", "4a", 0.0719, 0.6217, 0.3637], ["S", "4a", 0.0892, 0.1285, 0.3786]], "relaxed_in": "r²SCAN", "starting_structure": "a measured one from the Crystallography Open Database"}, "ground_state": {"method": "r²SCAN", "program": "our DFT code", "energy_above_hull_meV_per_atom": 0, "magnetic_order": "none"}, "notes_on_the_results": {"notes": ["A carrier is widely spread in the hybrid. In so small a cell its exchange with itself and the size correction then make its level too deep, so that isn't settled.", "A charge of +1 isn't counted, since its last carriers are probably the band's own, which only so small a cell holds near the defect.", "As the Fermi level rises through the gap, the defect's charge seems to go from +1 to 0, then −1, then −2. (+1/0) isn't settled, and came out 0.07 eV above the valence-band top and 1.54 eV below the conduction-band bottom. (0/−1) lies 0.39 eV above the valence-band top and 1.22 eV below the conduction-band bottom. (−1/−2) lies 1.10 eV above the valence-band top and 0.51 eV below the conduction-band bottom.", "Counting from the valence-band top, the study from r²SCAN's energies, in the same gap, has (0/−1) at 0.74 eV; (−1/−2) at 1.34 eV.", "At a charge of −2, it has 4 S at 2.52 Å, where In had 4 S at 2.48 Å. At a charge of −1, with one unpaired electron and 51% of the atoms' spin on one Ag and two S, it has 4 S at 2.50 Å, where In had 4 S at 2.48 Å. At a charge of 0, it has 4 S at 2.47 to 2.51 Å, where In had 4 S at 2.48 Å. At a charge of +1, with one unpaired electron and 43% of the atoms' spin on three S and one Ag, it has 4 S at 2.46 to 2.49 Å, where In had 4 S at 2.48 Å.", "At a charge of +1 a carrier has a wide orbital, which in so small a cell gains up to 0.11 eV too much by exchange with itself, so it may be bound that much less.", "Another form of this crystal is 1 meV per atom lower, so this one may be unstable to a distortion that this supercell can't hold."]}, "run_times": {"this_property": ["Our DFT code, r²SCAN single point (16 atoms, 36 k-points): 14 s on 4 vCPUs (AMD EPYC).", "Our DFT code, HSE06 single point (16 atoms, 54 k-points): 3.7 min on 16 vCPUs (AMD EPYC).", "Our DFT code, r²SCAN single point with band energies (16 atoms, 54 k-points, bands at 4 k-points): 22 s on 4 vCPUs (AMD EPYC).", "Our DFT code, r²SCAN DFPT Γ-point phonons, permittivity and Born charges with their ground state (16 atoms, 72 k-points, 294-point k-mesh for the density and further k-points of its own for the field's response): 3.9 min on 16 vCPUs (AMD EPYC).", "pydefect, finite-size charge corrections, 32 runs: 2 to 5 s each on 4 vCPUs, summing to 75 s.", "Its runs, timed or not, include those on the perfect crystal, and the semilocal search for the defect's structures."]}}